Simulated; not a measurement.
{"formula": "In2CrTeO8", "space_group": "Cmmm", "property": "lattice thermal conductivity", "of": {"temperature_K": 300}, "method": {"name": "the phonons' Boltzmann equation with three-phonon, four-phonon and isotope scattering but none by spins, and wave-like tunnelling between branches, on forces from r²SCAN", "program": "The DFT code, phono3py 4.13 and FourPhonon 1.3, with our own scripts for the force constants", "known_error": "In our test of r²SCAN near 300 K on 44 crystals that are bonded in three dimensions, it lay typically 13% above single crystals' measured values and 50% above polycrystals', and one in ten was off by a factor of 2. None of those was a metal or a magnet, or held hydrogen."}, "notes": ["The conductivity is a mean over directions, for the perfect lattice as it is at 0 K, whether or not that survives to this temperature.", "The force constants were fitted to the forces in 58 randomly displaced supercells, with Born charges found by perturbation theory with PBEsol+U, on the crystal as relaxed in that, with a U of 2.8 eV on Cr.", "The strongest bonds set the cubic forces' share, which says little of a loosely held atom.", "The carriers' medians are weighted by the heat that each mode carries, and that of the free path needn't be the product of the other two. These medians follow whichever modes still carry the heat, so more scattering can raise them.", "Branches are counted from the lowest at each wavevector.", "The phonons' mesh has 686 wavevectors, and a listed mode's share of the heat is that of all its equivalent wavevectors together. The modes nearest Γ also stand for the longer waves that the mesh misses, so their shares, and those of the lowest frequencies, depend on the mesh.", "Tunnelling between branches is in the conductivity, and is left out of the shares of the heat and of the medians.", "The crystal is taken as perfectly ordered, and any mixing of its elements on one kind of site, as in a solid solution, would usually lower the conductivity, and greatly if their masses differ widely.", "An element's sites are numbered in the order in which the structure lists them.", "The heat capacity and the diffusivity too are the vibrations' alone.", "Wavevectors q are in the reciprocal axes of the conventional cell.", "The values leave out spin–orbit coupling.", "The remaining notes are on the crystal's structure and ground state.", "r²SCAN can choose the wrong magnetic order, or give one to a crystal that really has none."], "caution": "The crystal's structure or ground state is in some doubt; see the notes after the results.", "values": {"conductivity_W_per_m_K": 19, "conductivity_by_axis_W_per_m_K": {"a": 22, "b": 12, "c": 22}, "isotopically_pure_conductivity_W_per_m_K": 19, "conductivity_in_100_nm_grains_W_per_m_K": 11, "conductivity_by_axis_within_one_100_nm_grain_W_per_m_K": {"a": 13, "b": 7.4, "c": 13}, "frequency_below_which_heat_is_carried_in_100_nm_grains_cm-1": {"50%": 113, "90%": 250}, "percent_of_heat_by_the_lowest_three_branches_in_100_nm_grains": 53, "lattice_thermal_diffusivity_mm2_per_s": 7.1, "isochoric_heat_capacity_MJ_per_m3_K": 2.63, "heat_carriers": {"median_free_path_nm": 55, "median_speed_km_per_s": 3.6, "median_lifetime_ps": 13, "percent_of_heat_capacity_that_carries_half_the_heat": 1.5}, "frequency_below_which_heat_is_carried_cm-1": {"50%": 87, "90%": 213}, "percent_of_heat_by_frequency_cm-1": {"0 to 50": 21, "50 to 100": 39, "100 to 150": 20, "150 to 200": 8, "200 to 250": 5, "250 to 300": 2, "over 300": 4}, "percent_of_heat_by_branch": {"1": 26, "2": 24, "3": 17, "4": 4, "5": 5, "6": 6, "7 to 36": 17}, "modes_that_carry_the_most_heat": [{"branch": 3, "at": "q = (0, 0, 1/7)", "equivalent_wavevectors": 2, "frequency_cm-1": 60, "speed_km_per_s": 7.7, "lifetime_ps": 50, "percent_of_heat": 2.7}, {"branch": 2, "at": "q = (0, 1/7, 0)", "equivalent_wavevectors": 2, "frequency_cm-1": 19, "speed_km_per_s": 2.7, "lifetime_ps": 390, "percent_of_heat": 2.3}, {"branch": 3, "at": "q = (1/7, 1/7, 1/7)", "equivalent_wavevectors": 8, "frequency_cm-1": 88, "speed_km_per_s": 7.2, "lifetime_ps": 16, "percent_of_heat": 2.1}, {"branch": 3, "at": "q = (1/7, 1/7, 0)", "equivalent_wavevectors": 4, "frequency_cm-1": 64, "speed_km_per_s": 7.5, "lifetime_ps": 25, "percent_of_heat": 2.0}, {"branch": 1, "at": "q = (1/7, 1/7, 0)", "equivalent_wavevectors": 4, "frequency_cm-1": 38, "speed_km_per_s": 4.0, "lifetime_ps": 84, "percent_of_heat": 2.0}, {"branch": 2, "at": "q = (0, 0, 1/7)", "equivalent_wavevectors": 2, "frequency_cm-1": 34, "speed_km_per_s": 4.3, "lifetime_ps": 100, "percent_of_heat": 1.8}, {"branch": 1, "at": "q = (0, 1/7, 1/7)", "equivalent_wavevectors": 4, "frequency_cm-1": 37, "speed_km_per_s": 4.0, "lifetime_ps": 73, "percent_of_heat": 1.7}, {"branch": 3, "at": "q = (1/7, 0, 0)", "equivalent_wavevectors": 2, "frequency_cm-1": 61, "speed_km_per_s": 8.2, "lifetime_ps": 30, "percent_of_heat": 1.7}], "heat_capacity_weighted_anharmonic_linewidth_percent_of_frequency": 1.3, "cubic_forces_at_classical_thermal_displacements_percent_of_harmonic": 14, "four_phonon_percent_of_heat_carrying_phonons_scattering": 6, "tunnelling_percent_of_conductivity": 2}, "structure": {"cell": {"a": 6.569, "b": 6.861, "c": 6.245}, "sites": [["In", "4k", 0, 0, 0.2448], ["Cr", "2b", 0.5, 0, 0], ["Te", "2c", 0.5, 0, 0.5], ["O", "4g", 0.2216, 0, 0], ["O", "4h", 0.2103, 0, 0.5], ["O", "8n", 0, 0.3207, 0.2566]], "relaxed_in": "r²SCAN", "starting_structure": "a calculated one from the Alexandria database"}, "ground_state": {"method": "r²SCAN", "program": "dft", "energy_above_hull_meV_per_atom": 92, "magnetic_order": "antiferromagnetic"}, "notes_on_the_results": {"notes": ["The forces are those of the antiferromagnetic state that was calculated, at 0 K. Its spins then have less symmetry than the crystal, so the fit averages the force constants over their domains, and misses the harmonic forces by 2.0%. Heat that the spins carry is left out, and so is their scattering of phonons. That scattering would lower the lattice's part, above all where the spins are disordered. In our test at 300 K, MnF₂, MnO and MnTe, and NiO and Fe₂O₃ with a U, came out at 0.7 to 1.4 times their measured conductivities, but Cr₂O₃ at 3.4 times.", "The conductivity would be 7% higher without four-phonon scattering, and 1% higher in the relaxation-time approximation.", "Our own correction for the longest sound waves, which phono3py's mesh samples poorly, gives 12% of the conductivity.", "The grains' walls are taken to scatter every phonon. The conductivity in grains includes 0.39 W/(m K) of tunnelling, which was calculated again with the walls' scattering added to the modes' widths. The values by axis within one grain include tunnelling.", "By the fitted force constants, the lowest optical mode at Γ is 97 cm⁻¹, with 100% of its kinetic energy on O (41% on O2 and 40% on O3); and the lowest mode of the waves that double the cell, at q = (0, 0, 1/2), is 61 cm⁻¹, moving the atoms mostly along b, with 53% of its kinetic energy on In, 35% on Te and 13% on O. A mode can be low because its atoms are heavy, so these shares needn't show which atom is held most loosely.", "A separate calculation of its harmonic spectrum, by frozen waves, found no imaginary mode at its own wavevectors.", "The remaining notes are on the crystal's structure and ground state.", "Without a U, the gap in r²SCAN of a compound with moments on an open d shell can be several times too narrow."]}, "run_times": {"this_property": ["Drawing of randomly displaced supercells: 2 s on 4 vCPUs (AMD EPYC).", "r²SCAN single point, 62 runs (spin-polarised): from 25 s (72 atoms, 8 k-points) to 4.5 min (120 atoms, 12 k-points) on 16 vCPUs (AMD EPYC), summing to 76 min.", "PBEsol+U single point, 4 runs (24 atoms, spin-polarised): from 13 s (16 k-points, light settings) to 26 s (32 k-points) on 4 vCPUs, summing to 74 s.", "PBEsol+U single point (24 atoms, 128 k-points, spin-polarised): 16 s on 16 vCPUs (AMD EPYC).", "PBEsol+U search for the lowest filling of the orbitals, 2 runs (24 atoms, 12 k-points, spin-polarised, light settings): 13 to 80 s each on 4 vCPUs (Intel Xeon).", "PBEsol+U relaxation (24 atoms, 72 k-points, spin-polarised, 6 steps): 22 s on 16 vCPUs (AMD EPYC).", "PBEsol+U single point with band energies, 2 runs (24 atoms, 128 k-points, spin-polarised): 14 s (bands at 10 k-points) and 36 s (bands at 132 k-points) on 16 vCPUs (AMD EPYC).", "PBEsol+U DFPT permittivity and Born charges with their ground state (24 atoms, 128 k-points, further k-points of its own for the field's response, spin-polarised): 74 s on 16 vCPUs (AMD EPYC).", "phono3py and FourPhonon, phonon Boltzmann transport with three-phonon scattering and randomly sampled four-phonon processes, after a fit of force constants to given forces (12 atoms, 686 three-phonon q-points): 4.0 min on 16 vCPUs (AMD EPYC).", "Together these used 22 vCPU-hours."]}}